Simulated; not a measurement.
{"formula": "Na14Mn2O9", "space_group": "P-3", "property": "barrier to an ion's migration", "of": {"ion": "Na", "charge": 1, "mechanism": "interstitial", "path": "the easiest that leads in all three directions"}, "method": {"name": "r²SCAN+U (U = 1.7 eV on Mn) in a supercell, on paths from nudged elastic bands in the learned potential PET-OMat", "program": "The DFT code, with UPET 0.3.1 and ASE 3.30 for the paths", "known_error": "For insulators' own interstitials we have compared only four barriers with measurements, and plain r²SCAN was 0.2 to 0.4 eV too low for F in three fluorites, and 0.06 for Ag in AgBr; none of those tests was on a magnet."}, "notes": ["The barrier is the least energy, above the lowest form of one isolated interstitial, at which the hops that were found join into one network in three directions. The energy to make the interstitial, its binding to other defects, and zero-point motion are left out.", "The supercell has 75 atoms and repeats every 11.4 Å, with the crystal's lattice held. The interstitial is made by adding Na⁺, against a uniform background charge, so no polaron goes with it.", "Each energy has its own size correction, for the strain between the defect and its periodic copies, which the potential finds in a cell of 300 atoms.", "The search follows a limited number of forms and hops, and can miss a lower path.", "Fixed settings of the search for hops, unless a run says otherwise: BFGS relaxes the defect's forms to 0.015 eV/Å or for 150 steps, whichever comes first. Each hop is first relaxed halfway along, in up to 5 of the roomiest ways past the atoms in between. Only hops that may bear on a barrier, and a few more, get a band, by one of those ways. Another way gets one only if its middle lies below that band's top, so a lower way can be missed. A band starts with 5 to 9 images between its ends, and has springs of 1 eV/Å² and the improved tangent. FIRE moves it to 0.3 eV/Å or for 25 steps, and then, with its top image climbing and looser limits for the others, to 0.04 eV/Å or for 80 steps. A band that passes a resting place is split there. A top image that hasn't settled is then moved on its own, by BFGS. A hop is given up if its ends relax to other places, if over 0.12 eV/Å is left on its top image, or if an atom jumps over 2.2 Å between images. In a larger cell BFGS relaxes each form and saddle to 0.01 eV/Å or for 110 steps, with a saddle kept from moving along its unstable mode, or along its band if none is found. It counts as lost there if its fastest atom's distance to one of its 4 nearest neighbours changes by over 0.3 Å. Any band still running 120 minutes into the search is stopped, and so is any relaxation at 180 minutes.", "Fixed settings of the denser bands in PET-OMat: up to 12 hops that still have no saddle, and may decide the easiest path or the barrier that was asked for, get such bands from two starts, and keep the lower. Those have 7 to 35 images between their ends, whatever number the run has set, and springs of 5 eV/Å². FIRE moves them whole for up to 250 steps, and only then do their top images climb, by BFGS. They are given up 220 minutes into the search, and in this potential the search's other two limits on time are 180 minutes longer than usual.", "Fixed settings of DFT's correction of a hop: it takes up to 10 quasi-Newton steps, which start from the potential's force constants and move no atom over 0.2 Å. They end once the next is predicted to change the energy by under 0.02 eV, or 0.06 after the last that is allowed, and that change is added. A saddle whose first forces reach 0.15 eV/Å (rms) is also tested by a step off it, if any step is left.", "The remaining notes are on the crystal's structure and ground state.", "In our tests on oxides of divalent Mn or Ni, the gap in r²SCAN with a U was mostly too narrow, by up to 1.8 eV.", "r²SCAN+U can choose the wrong magnetic order, or give one to a crystal that really has none."], "caution": "Some of these results are doubtful; see the notes after them.", "structure": {"cell": {"a": 6.625, "c": 9.287}, "sites": [["Na", "2c", 0, 0, 0.2522], ["Na", "6g", 0.0398, 0.36, 0.0912], ["Na", "6g", 0.0663, 0.6901, 0.4088], ["Mn", "2d", "1/3", "2/3", 0.7379], ["O", "1a", 0, 0, 0], ["O", "2d", "1/3", "2/3", 0.9615], ["O", "6g", 0.0525, 0.6953, 0.6625]], "relaxed_in": "r²SCAN+U (U = 1.7 eV on Mn)", "starting_structure": "a measured one from the Crystallography Open Database"}, "values": {"barrier_in_all_three_directions_eV": 0.8, "hops_calculated_in_DFT": [{"between": "form A and form B", "atoms_move_by_Å": [2.48, 2.44], "saddle_above_the_lowest_form_eV": 0.67}, {"between": "form A and form A", "atoms_move_by_Å": [3.83, 2.38], "saddle_above_the_lowest_form_eV": 0.8}], "neighbours_of_the_ion_that_moves_farthest": {"at_the_limiting_saddle": "3 O at 2.27 to 2.38 Å and 1 Mn at 2.82 Å", "nearest_other_atom_there": "Na at 2.35 Å", "nearest_O_there_had_they_not_moved": "2.26 to 2.53 Å", "nearest_O_when_it_is_on_its_lattice_site": "4 at 2.33 to 2.44 Å"}, "size_correction_in_the_barrier_eV": 0.01, "by_the_learned_potential_alone": {"barrier_in_all_three_directions_eV": 0.81, "energies_along_the_limiting_hop_without_size_correction_eV": [0.0, 0.24, 0.6, 0.8, 0.75, 0.66, 0.57, 0.3, 0.0], "limiting_hop_bows_by_Å": 1.1}}, "ground_state": {"method": "r²SCAN+U", "program": "dft", "energy_above_hull_meV_per_atom": 0, "magnetic_order": "ferromagnetic"}, "notes_on_the_results": {"notes": ["The potential's own figures, the hops' lengths, the neighbours at the saddle and the size corrections come from structures that the learned potential PET-OMat relaxed and DFT didn't. The potential was trained on PBE, and has no notion of charge.", "As the potential relaxes it, without DFT, the interstitial can rest in several forms. Form A is at (0.33, 0.67, 0.23), with 4 O at 2.37 to 2.45 Å and 6 Na at 2.65 to 2.69 Å. Form B, which is 0.31 eV higher, is at (0.00, 0.00, 0.50), with 6 O at 2.55 Å and 8 Na at 2.50 to 2.66 Å.", "For the lowest interstitial, the limiting saddle and the other saddle, DFT's energy is that of a structure which the potential relaxed and DFT didn't, since DFT's forces on it were already small.", "The supercell's net moment is 30.0 μB with the interstitial at rest, and 30.0 at the saddle. Each was started from one pattern of spins, and other states of the spins or orbitals, which weren't searched, could shift the barrier.", "On the potential's interstitial and saddle, r²SCAN+U found forces of 0.05 eV/Å (rms), for which the change from relaxing, under 0.02 eV, was only estimated.", "Of 18 candidate hops, the potential has a finished band for 10. With no correction for the cell's size, it has the limiting hop's top at 0.80 eV. The lowest hop that this calculation left to the potential is one from form A to form A, in which 2 atoms move together, by 4.82 and 2.38 Å, with its top at 0.99 eV. Those with no finished band include one from form B to form B, in which 2 atoms move, by 4.45 and 2.45 Å, whose roughly relaxed middle lies at 0.90 eV.", "The easiest path, which crosses the crystal in the ab plane, takes 0.67 eV, by a calculation that rests partly on structures which only the potential relaxed.", "To the potential this lattice is squeezed, with a mean pressure of 2.7 GPa, which can shift its own values. PET-OMat learned the oxides and fluorides of Mn with a Hubbard U. PET-OMat takes no spins as input, and learned mostly from parallel ones.", "In the supercell the potential has 0.67 eV for the saddle that limits its own easiest path, and on the same structures, with no atom moved, a second potential, MACE-MPA-0, has 0.63 eV."]}, "run_times": {"this_property": ["The learned potential PET-OMat, relaxations and nudged elastic bands for an interstitial's hops, then single points of the smaller cell in MACE-MPA-0 (76 atoms, at least 10 paths, minima and saddles relaxed again with 301 atoms): 90 min on 16 vCPUs (Intel Xeon).", "The learned potential PET-OMat, finite-difference Hessian to precondition DFT's steps, 3 runs (76 atoms): 37 to 58 s each on 4 vCPUs, summing to 2.2 min.", "r²SCAN+U single point, 3 runs (76 atoms, 1 k-point, spin-polarised, charged cell): 42 to 53 s each on 4 vCPUs (Intel Xeon), summing to 2.5 min.", "Together these used 24 vCPU-hours."]}}